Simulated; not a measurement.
{"formula": "Bi4Ti3O12", "space_group": "Pc", "property": "phonon spectrum", "method": {"name": "harmonic phonons by finite displacements in r²SCAN", "program": "The DFT code for the forces and phonopy 4.13 for the interpolation, with our own scripts for the force constants and sums", "known_error": "In our tests of r²SCAN on insulators without moments, the highest optical frequency at Γ, without any longitudinal shift, was typically 1.3% from the measured one (91 crystals) and the entropy at 298 K 1.2% (62), with nine in ten within about 6 and 4%, but one soft polar mode was 30% too low."}, "notes": ["The force constants are from frozen waves at 8 distinct wavevectors, on a superlattice that is at least 10 Å across.", "The LO–TO splitting is from Born charges and ε∞ found by perturbation theory with r²SCAN.", "The optical frequencies at Γ are without the shift of the longitudinal modes.", "The sums over the modes are given whether or not the crystal survives to each temperature, and leave out anharmonicity and thermal expansion.", "An instability between the calculated wavevectors could be missed, as could a weak one to a uniform strain.", "The Debye temperature is that of a Debye spectrum with the same mean frequency, and can lie far from the usual one, which rests on the sound waves.", "The dispersion's lines are in the reciprocal axes of the conventional cell, and run from Γ up to the wave that doubles the primitive cell. A point with * is interpolated, which is least sure for the lowest branches, and can make a real mode imaginary. At ζ = 0 the longitudinal modes have their shift for that direction. Only the lowest and the highest modes are listed, and … stands for the rest.", "Wavevectors q are in the reciprocal axes of the conventional cell.", "The vibrations are calculated without spin–orbit coupling, which can shift them with such heavy atoms.", "The remaining notes are on the crystal's structure and ground state.", "With spin–orbit coupling a gap in r²SCAN is usually too narrow, so it needn't be nearer the real one than the gap without."], "caution": "The crystal's structure or ground state is in some doubt; see the notes after the results.", "values": {"has_imaginary_modes": false, "highest_frequency_cm-1": 863, "optical_frequencies_at_gamma_cm-1": [34, 34, 43, 49, 51, 58, 64, 67, 71, 72, 74, 74, 78, 78, 92, 99, 100, 104, 106, 110, 124, 130, 132, 137, 143, 144, 148, 150, 162, 167, 177, 182, 184, 187, 194, 199, 201, 211, 212, 218, 220, 227, 233, 235, 239, 242, 253, 255, 255, 268, 269, 270, 272, 278, 289, 291, 295, 303, 311, 313, 320, 327, 329, 330, 337, 353, 355, 357, 369, 370, 371, 374, 381, 385, 390, 391, 399, 400, 404, 409, 416, 438, 441, 444, 458, 459, 465, 479, 484, 486, 492, 508, 511, 516, 519, 530, 543, 547, 554, 558, 560, 586, 609, 650, 656, 682, 774, 791, 792, 817, 852], "highest_longitudinal_frequency_at_gamma_cm-1": 863, "frequencies_at_zone_boundary_cm-1": {"q = (1/2, 0, 0)": [22, 24, 26, 28, 40, 41, 49, 49, 57, 63, 70, 72, 73, 75, 76, 78, 81, 98, 98, 99, 105, 107, 110, 123, 134, 134, 138, 141, 148, 150, 159, 164, 175, 179, 185, 185, 193, 197, 199, 205, 211, 212, 219, 220, 226, 235, 240, 241, 246, 252, 252, 255, 263, 273, 275, 279, 280, 286, 291, 295, 304, 311, 314, 321, 325, 330, 330, 336, 353, 355, 357, 369, 370, 374, 381, 385, 389, 392, 399, 402, 404, 407, 416, 437, 440, 442, 458, 460, 460, 465, 479, 483, 492, 506, 511, 516, 519, 530, 542, 547, 554, 557, 559, 586, 587, 611, 656, 669, 682, 774, 791, 817, 832, 863], "q = (1/2, 1/2, 0)": [41, 42, 46, 50, 51, 53, 55, 63, 66, 69, 72, 76, 76, 77, 80, 81, 84, 87, 91, 95, 106, 109, 118, 123, 136, 137, 149, 149, 161, 162, 167, 173, 178, 179, 183, 184, 200, 201, 208, 216, 224, 224, 227, 230, 252, 254, 259, 265, 267, 268, 276, 282, 282, 286, 288, 295, 298, 298, 310, 312, 313, 317, 331, 331, 337, 337, 340, 346, 346, 352, 353, 359, 364, 365, 367, 375, 377, 385, 398, 400, 409, 410, 421, 424, 436, 439, 450, 455, 463, 466, 472, 476, 478, 486, 497, 497, 516, 521, 532, 541, 556, 562, 610, 612, 622, 629, 684, 700, 759, 764, 783, 786, 792, 805], "q = (0, 1/2, 0)": [41, 41, 46, 47, 52, 53, 57, 64, 64, 68, 71, 75, 77, 77, 81, 81, 83, 88, 91, 94, 108, 109, 114, 120, 136, 137, 149, 151, 158, 166, 166, 173, 177, 179, 180, 185, 204, 209, 213, 214, 214, 223, 226, 230, 253, 255, 258, 265, 266, 270, 274, 279, 283, 288, 289, 296, 296, 299, 309, 313, 313, 316, 331, 332, 335, 335, 341, 346, 346, 353, 354, 360, 362, 363, 370, 376, 377, 383, 398, 400, 409, 410, 423, 424, 436, 439, 451, 457, 463, 463, 471, 475, 479, 489, 495, 496, 516, 521, 532, 541, 556, 562, 609, 612, 622, 629, 684, 700, 759, 765, 782, 785, 792, 805], "q = (0, 0, 1/2)": [42, 42, 50, 50, 55, 55, 58, 58, 61, 61, 68, 68, 75, 75, 83, 83, 91, 91, 101, 101, 119, 119, 137, 137, 144, 144, 159, 159, 161, 161, 173, 173, 181, 181, 191, 191, 194, 194, 206, 206, 215, 215, 219, 219, 240, 240, 254, 254, 264, 264, 270, 270, 281, 281, 292, 292, 298, 298, 303, 303, 313, 313, 325, 325, 330, 330, 339, 339, 348, 348, 367, 367, 378, 378, 380, 380, 387, 387, 412, 412, 418, 418, 426, 426, 434, 434, 456, 456, 462, 462, 473, 473, 492, 492, 497, 497, 516, 516, 530, 530, 546, 546, 591, 591, 650, 650, 671, 671, 766, 766, 781, 781, 796, 796], "q = (1/2, 0, 1/2)": [43, 43, 50, 50, 54, 54, 60, 60, 61, 61, 68, 68, 75, 75, 83, 83, 91, 91, 101, 101, 119, 119, 136, 136, 143, 143, 156, 156, 167, 167, 171, 171, 181, 181, 190, 190, 193, 193, 204, 204, 216, 216, 221, 221, 235, 235, 256, 256, 265, 265, 270, 270, 281, 281, 293, 293, 299, 299, 302, 302, 314, 314, 326, 326, 330, 330, 335, 335, 350, 350, 367, 367, 379, 379, 381, 381, 385, 385, 412, 412, 418, 418, 427, 427, 434, 434, 456, 456, 462, 462, 475, 475, 493, 493, 496, 496, 514, 514, 533, 533, 546, 546, 591, 591, 650, 650, 672, 672, 766, 766, 781, 781, 796, 796], "q = (1/2, 1/2, 1/2)": [43, 43, 46, 46, 49, 49, 59, 59, 64, 64, 71, 71, 74, 74, 76, 76, 91, 91, 108, 108, 132, 132, 138, 138, 143, 143, 153, 153, 164, 164, 170, 170, 171, 171, 188, 188, 197, 197, 203, 203, 217, 217, 234, 234, 250, 250, 253, 253, 263, 263, 271, 271, 287, 287, 299, 299, 300, 300, 315, 315, 318, 318, 334, 334, 346, 346, 353, 353, 363, 363, 370, 370, 382, 382, 385, 385, 392, 392, 424, 424, 428, 428, 435, 435, 448, 448, 455, 455, 477, 477, 486, 486, 493, 493, 498, 498, 504, 504, 509, 509, 548, 548, 564, 564, 644, 644, 654, 654, 757, 757, 776, 776, 781, 781], "q = (0, 1/2, 1/2)": [43, 43, 46, 46, 49, 49, 59, 59, 64, 64, 70, 70, 75, 75, 76, 76, 91, 91, 108, 108, 134, 134, 138, 138, 141, 141, 156, 156, 163, 163, 167, 167, 170, 170, 188, 188, 197, 197, 204, 204, 217, 217, 238, 238, 250, 250, 250, 250, 262, 262, 271, 271, 287, 287, 299, 299, 300, 300, 315, 315, 317, 317, 334, 334, 346, 346, 353, 353, 364, 364, 368, 368, 382, 382, 387, 387, 392, 392, 422, 422, 428, 428, 436, 436, 447, 447, 456, 456, 477, 477, 486, 486, 493, 493, 497, 497, 505, 505, 509, 509, 548, 548, 564, 564, 644, 644, 654, 654, 757, 757, 776, 776, 781, 781]}, "dispersion_cm-1": {"(ζ, 0, 0)": {"ζ = 0": [0, 0, 0, 34, 35, 49, 51, 56, 64, 66, 71, 72, 72, 74, 75, 78, 79, "…", 774, 791, 817, 832, 863], "ζ = 1/4*": [14, 14, 19, 32, 33, 49, 50, 54, 60, 64, 70, 72, 72, 75, 76, "…", 774, 791, 817, 832, 863], "ζ = 1/2": [22, 24, 26, 28, 40, 41, 49, 49, 57, 63, 70, 71, 73, 75, 76, "…", 774, 791, 817, 832, 863]}, "(0, ζ, 0)": {"ζ = 0": [0, 0, 0, 34, 36, 43, 49, 51, 58, 64, 67, 71, 72, 74, 77, 78, 79, "…", 775, 792, 792, 817, 852], "ζ = 1/4*": [27, 32, 38, 41, 50, 51, 55, 58, 62, 66, 67, 74, 76, 78, 80, "…", 770, 786, 791, 810, 824], "ζ = 1/2": [41, 41, 46, 47, 52, 53, 57, 64, 64, 68, 71, 75, 77, 77, 81, 81, "…", 765, 782, 785, 792, 805]}, "(0, 0, ζ)": {"ζ = 0": [0, 0, 0, 34, 37, 44, 49, 51, 58, 64, 67, 71, 72, 74, 74, 78, 79, "…", 774, 791, 795, 817, 852], "ζ = 1/4*": [30, 31, 43, 45, 45, 46, 52, 58, 59, 61, 67, 72, 76, 77, 80, "…", 773, 786, 792, 809, 821], "ζ = 1/2": [42, 42, 50, 50, 55, 55, 58, 58, 61, 61, 67, 67, 75, 75, 83, 83, 91, 91, 101, 101, 119, 119, 137, 137, 144, 144, 159, 159, 161, 161, "…", 650, 650, 671, 671, 766, 766, 781, 781, 796, 796]}}, "density_of_states": {"bin_width_cm-1": 50, "percent_of_modes": [4, 13, 7, 10, 8, 9, 10, 9, 7, 6, 6, 2, 2, 2, 0, 4, 1, 0]}, "mean_frequency_cm-1": 316, "mean_frequency_by_element_cm-1": {"Bi": 96, "Ti": 320, "O": 389}, "debye_temperature_of_the_mean_frequency_K": 607, "widest_gap_cm-1": 0, "zero_point_energy_meV_per_atom": 58.8, "vibrational_free_energy_meV_per_atom": {"50 K": 58, "100 K": 56, "200 K": 44, "298 K": 23, "600 K": -76, "1000 K": -265}, "vibrational_entropy_J_per_K_mol_atoms": {"50 K": 2.7, "100 K": 7.3, "200 K": 16.1, "298 K": 23.4, "600 K": 38.8, "1000 K": 51.1}, "isochoric_heat_capacity_J_per_K_mol_atoms": {"50 K": 4.4, "100 K": 9.3, "200 K": 16.4, "298 K": 20.0, "600 K": 23.4, "1000 K": 24.4}, "isochoric_specific_heat_at_298_K_J_per_g_K": 0.324, "mean_on_site_force_constant_N_per_m": {"Bi": 175, "Ti": 363, "O": 172}, "rms_displacement_along_one_axis_at_298_K_Å": {"Bi": 0.094, "Ti": 0.074, "O": 0.096}, "rms_displacement_along_one_axis_at_0_K_Å": {"Bi": 0.034, "Ti": 0.039, "O": 0.06}, "rms_displacement_by_axis_at_298_K_Å": {"Bi": {"a": 0.101, "b": 0.09, "c": 0.087}, "Ti": {"a": 0.08, "b": 0.071, "c": 0.069}, "O": {"a": 0.099, "b": 0.093, "c": 0.094}}}, "structure": {"cell": {"a": 16.789, "b": 5.41, "c": 5.464, "beta": 99.33}, "sites": [["Bi", "2a", 0, 0.227, 0], ["Bi", "2a", 0.154, 0.2712, 0.5815], ["Bi", "2a", 0.4459, 0.2464, 0.7437], ["Bi", "2a", 0.7114, 0.25, 0.8803], ["Ti", "2a", 0.3225, 0.2508, 0.2317], ["Ti", "2a", 0.5814, 0.2524, 0.3573], ["Ti", "2a", 0.8346, 0.252, 0.49], ["O", "2a", 0.0782, 0.4896, 0.8176], ["O", "2a", 0.0784, 0.01, 0.3177], ["O", "2a", 0.2183, 0.3041, 0.1861], ["O", "2a", 0.3347, 0.0352, 0.5378], ["O", "2a", 0.3584, 0.4838, 1.0006], ["O", "2a", 0.4656, 0.1856, 0.348], ["O", "2a", 0.5661, 0.4633, 0.6677], ["O", "2a", 0.6004, 0.0267, 0.1244], ["O", "2a", 0.6983, 0.3229, 0.4671], ["O", "2a", 0.8001, 0.0282, 0.2177], ["O", "2a", 0.8276, 0.4515, 0.8026], ["O", "2a", 0.9397, 0.191, 0.5527]], "relaxed_in": "r²SCAN", "starting_structure": "a calculated one from the Materials Project"}, "ground_state": {"method": "r²SCAN", "program": "dft", "energy_above_hull_meV_per_atom": 0, "magnetic_order": "none"}, "notes_on_the_results": {"notes": ["The zone's boundary is listed only where a wave doubles the cell. The softest mode there has 86% of its kinetic energy on Bi, and moves the atoms mostly along c. Bi moves furthest.", "The spectrum has no gap wider than 6 cm⁻¹.", "The remaining notes are on the crystal's structure and ground state.", "The ground state's band edges weren't searched for again with spin–orbit coupling, so its gap with that may be too wide.", "Without spin–orbit coupling, a wide gap in r²SCAN of an oxide of Bi is typically within about 10% of the measured edge of absorption."]}, "run_times": {"this_property": ["r²SCAN single point, 514 runs: from 37 s (38 atoms, 64 k-points) to 4.3 min (76 atoms, 32 k-points) on 16 vCPUs, summing to 18 h.", "r²SCAN DFPT permittivity and Born charges with their ground state (38 atoms, 40 k-points, further k-points of its own for the field's response): 57 s on 16 vCPUs (AMD EPYC).", "phonopy, phonon spectrum and thermal properties from given force constants (38 atoms): 11 s on 4 vCPUs (AMD EPYC).", "phonopy, phonon density of states from given force constants (38 atoms): 5 s on 4 vCPUs (AMD EPYC).", "phonopy, phonon dispersion from given force constants (38 atoms): 2 s on 4 vCPUs (AMD EPYC).", "Together these used 283 vCPU-hours."]}}